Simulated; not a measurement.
{"series": "Single H atoms in oxygen vacancies in amorphous In–Ga oxide (In:Ga = 1:2)", "what_changes": "the site, named by the metals about the O that was taken out", "about": "These values are gathered from the members' own records, and the series may have further members that aren't given here. A pair of members is compared in the methods that have both. The methods disagree on it if two put it in opposite orders, each by more than any stated margin, and it's otherwise too close to tell if one is within that margin. Signs are counted likewise. A percentage is null where the mean size is within the margin. Agreement between methods doesn't show that they're right.", "quantities": [{"quantity": "the level (+1/−1) from the conduction edge, in eV", "methods_and_checks": ["Plane-wave PAW DFT, in periodic amorphous cells of about 72 metal atoms that a learned potential quenched and r²SCAN relaxed. r²SCAN found the structures, and the hybrids are single points there. DD-PBE0 has 1/ε∞ of exact exchange, and HISS is a double range-separated hybrid. \"HSE06, relaxed\" is no single point, but has each structure converged again in HSE06. At each charge DFT relaxed starting structures about the site, and for a full shell that stayed there a learned potential proposed more. The lowest form at the site was taken, which needn't be the lowest in the cell. Where hops were searched, it then settled, step by step, into any lower minimum that it reaches with its electrons kept, either over less than 0.2 eV or, if that minimum is no hop away, by a way no higher than its lowest hop. Values are for the settled form unless they say otherwise. Only forms with the H on metal were searched, and a hydroxyl beside trapped electrons may lie lower. Further electrons count as the defect's if a metal within 4.2 Å of the H has a good share of them, so their trap may be a new bond beside it. Some starts at −1 moved metals or an O by 1 to 3 Å to make room for one, and how fast such a form arises is unknown. The learned potential followed up only the first round of those starts, and only where that gave a new or lower form. A formation energy has the Fermi level at the conduction edge, counts O from ½O₂ and H from ½H₂ at rest, and has Kumagai and Oba's correction for a charge's images. A level (q/q′) is the Fermi level at which those charges tie. Levels are counted from the same method's conduction edge in the perfect cell, with its atoms at rest, so a negative one is in the gap and a positive one in the band. A site that has no such form, as one that traps nothing, has no value. From each method's conduction edge, 29 levels lay on average 0.57 eV higher in r²SCAN than in the RPA with G₀W₀'s edge, and 0.40 higher in HSE06 (19 and 14% of G₀W₀'s gap). DD-PBE0's and HISS's differed from the RPA's by 2 and 5% of it (root mean squares), though their gaps are 17% wider. In a larger sample r²SCAN's offset from the RPA was about 60% greater in Ga₂O₃ than in In-rich films, and HSE06's 35% (from seven and eight levels), so both probably understate a fall in levels with Ga. Shallow forms may ionise in a larger cell, and are commonest in films with little Ga. We found no measured thermodynamic level or formation energy of this defect in an amorphous film, so those and their trends with composition are unchecked. In crystalline ZnO, r²SCAN makes H on an O site a shallow donor, as is observed. Five of hydrogen's harmonic wavenumbers in crystalline ZnO and In₂O₃ were 5.3% from measured ones in r²SCAN (root mean square, with the stretches' anharmonicity taken out), which just misses our bar of 5%. This defect's two were 8% low and 5% high. HSE06's gap of amorphous InGaZnO₄ is 21% under measured ones, and DD-PBE0's and HISS's are 8 to 9% over."], "members": [{"member": "cell 1, site 135 (InGa3)", "r²SCAN": 0.72, "HSE06": 0.49, "DD-PBE0": 0.06, "HISS": 0.16, "HSE06, relaxed": 0.46}, {"member": "cell 1, site 140 (In2Ga2)", "r²SCAN": 0.74, "HSE06": 0.53, "DD-PBE0": 0.1, "HISS": 0.19, "HSE06, relaxed": 0.5}, {"member": "cell 1, site 165 (InGa2)", "r²SCAN": 0.98, "HSE06": 0.84, "DD-PBE0": 0.45, "HISS": 0.62}, {"member": "cell 2, site 159 (In4)", "note": "Its trapped form is shallow in r²SCAN.", "r²SCAN": 0.58, "HSE06": 0.34, "DD-PBE0": -0.08, "HISS": 0.01, "HSE06, relaxed": 0.31}, {"member": "cell 2, site 164 (In2Ga)", "r²SCAN": 0.21, "HSE06": -0.06, "DD-PBE0": -0.51, "HISS": -0.48, "HSE06, relaxed": -0.1}, {"member": "cell 2, site 166 (Ga4)", "r²SCAN": 0.68, "HSE06": 0.5, "DD-PBE0": 0.06, "HISS": 0.14, "HSE06, relaxed": 0.47}, {"member": "cell 3, site 121 (InGa2)", "r²SCAN": 0.57, "HSE06": 0.42, "DD-PBE0": 0.01, "HISS": 0.2, "HSE06, relaxed": 0.38}, {"member": "cell 3, site 164 (InGa2)", "r²SCAN": 0.84, "HSE06": 0.62, "DD-PBE0": 0.2, "HISS": 0.38, "HSE06, relaxed": 0.58}, {"member": "cell 3, site 99 (Ga3)", "r²SCAN": 0.78, "HSE06": 0.54, "DD-PBE0": 0.1, "HISS": 0.18, "HSE06, relaxed": 0.51}, {"member": "cell 4, site 116 (InGa2)", "note": "Its trapped form is shallow in r²SCAN.", "r²SCAN": 0.46, "HSE06": 0.23, "DD-PBE0": -0.19, "HISS": -0.06, "HSE06, relaxed": 0.2}, {"member": "cell 4, site 120 (Ga3)", "r²SCAN": 0.82, "HSE06": 0.6, "DD-PBE0": 0.18, "HISS": 0.31, "HSE06, relaxed": 0.57}, {"member": "cell 4, site 93 (InGa3)", "note": "Its defect led to a lower form of the cell. Its trapped form is shallow in r²SCAN.", "r²SCAN": 0.88, "HSE06": 0.74, "DD-PBE0": 0.34, "HISS": 0.54, "HSE06, relaxed": 0.69}, {"member": "cell 5, site 73 (In2Ga)", "r²SCAN": 0.58, "HSE06": 0.29, "DD-PBE0": -0.15, "HISS": -0.1, "HSE06, relaxed": 0.25}, {"member": "cell 5, site 80 (In3Ga)", "r²SCAN": 0.65, "HSE06": 0.5, "DD-PBE0": 0.08, "HISS": 0.2, "HSE06, relaxed": 0.46}, {"member": "cell 5, site 87 (In2Ga2)", "r²SCAN": 0.57, "HSE06": 0.27, "DD-PBE0": -0.17, "HISS": -0.16}, {"member": "cell 6, site 135 (Ga3)", "r²SCAN": 1.14, "HSE06": 0.87, "DD-PBE0": 0.44, "HISS": 0.52, "HSE06, relaxed": 0.84}, {"member": "cell 6, site 160 (InGa3)", "r²SCAN": 0.72, "HSE06": 0.53, "DD-PBE0": 0.12, "HISS": 0.26}, {"member": "cell 6, site 92 (Ga2)", "r²SCAN": 0.39, "HSE06": 0.16, "DD-PBE0": -0.26, "HISS": -0.17, "HSE06, relaxed": 0.13}, {"member": "cell 7, site 105 (Ga3)", "r²SCAN": 0.96, "HSE06": 0.83, "DD-PBE0": 0.44, "HISS": 0.62, "HSE06, relaxed": 0.8}, {"member": "cell 7, site 131 (InGa2)", "r²SCAN": 0.6, "HSE06": 0.46, "DD-PBE0": 0.05, "HISS": 0.25, "HSE06, relaxed": 0.41}, {"member": "cell 7, site 89 (Ga3)", "r²SCAN": 0.44, "HSE06": 0.2, "DD-PBE0": -0.25, "HISS": -0.22, "HSE06, relaxed": 0.17}, {"member": "cell 8, site 115 (In2Ga)", "r²SCAN": 0.54, "HSE06": 0.26, "DD-PBE0": -0.18, "HISS": -0.12, "HSE06, relaxed": 0.24}, {"member": "cell 8, site 72 (InGa2)", "r²SCAN": 0.59, "HSE06": 0.39, "DD-PBE0": -0.02, "HISS": 0.14, "HSE06, relaxed": 0.35}, {"member": "cell 8, site 95 (In2Ga)", "r²SCAN": 0.66, "HSE06": 0.52, "DD-PBE0": 0.12, "HISS": 0.32, "HSE06, relaxed": 0.48}], "agreement": {"margin": 0.05, "all methods": {"on_each_member's_sign": {"agree": 13, "disagree": 8, "too_close_to_tell": 3}, "on_each_pair's_order": {"agree": 204, "disagree": 14, "too_close_to_tell": 58}}, "HSE06 against r²SCAN": {"on_each_member's_sign": {"agree": 23, "disagree": 1}, "on_each_pair's_order": {"agree": 222, "disagree": 0, "too_close_to_tell": 54}, "mean_difference": -0.21, "mean_absolute_difference_as_percent_of_the_mean_size": 31.2, "mean_absolute_difference_in_changes_between_members_as_percent_of_their_mean_size": 26.6}, "DD-PBE0 against r²SCAN": {"on_each_member's_sign": {"agree": 13, "disagree": 8, "too_close_to_tell": 3}, "on_each_pair's_order": {"agree": 217, "disagree": 1, "too_close_to_tell": 58}, "mean_difference": -0.632, "mean_absolute_difference_as_percent_of_the_mean_size": 94.2, "mean_absolute_difference_in_changes_between_members_as_percent_of_their_mean_size": 34.2}, "HISS against r²SCAN": {"on_each_member's_sign": {"agree": 16, "disagree": 7, "too_close_to_tell": 1}, "on_each_pair's_order": {"agree": 205, "disagree": 14, "too_close_to_tell": 57}, "mean_difference": -0.515, "mean_absolute_difference_as_percent_of_the_mean_size": 76.8, "mean_absolute_difference_in_changes_between_members_as_percent_of_their_mean_size": 62.1}, "HSE06, relaxed against r²SCAN": {"on_each_member's_sign": {"agree": 20, "disagree": 1}, "on_each_pair's_order": {"agree": 171, "disagree": 0, "too_close_to_tell": 39}, "mean_difference": -0.244, "mean_absolute_difference_as_percent_of_the_mean_size": 37.1, "mean_absolute_difference_in_changes_between_members_as_percent_of_their_mean_size": 23.3}}}, {"quantity": "the level (+1/−1) from the conduction edge once each charge has made the most downhill of its lowest few hops, if any, in eV", "methods_and_checks": ["Plane-wave PAW DFT, in periodic amorphous cells of about 72 metal atoms that a learned potential quenched and r²SCAN relaxed. r²SCAN found the structures, and the hybrids are single points there. DD-PBE0 has 1/ε∞ of exact exchange, and HISS is a double range-separated hybrid. \"HSE06, relaxed\" is no single point, but has each structure converged again in HSE06. At each charge DFT relaxed starting structures about the site, and for a full shell that stayed there a learned potential proposed more. The lowest form at the site was taken, which needn't be the lowest in the cell. Where hops were searched, it then settled, step by step, into any lower minimum that it reaches with its electrons kept, either over less than 0.2 eV or, if that minimum is no hop away, by a way no higher than its lowest hop. Values are for the settled form unless they say otherwise. Only forms with the H on metal were searched, and a hydroxyl beside trapped electrons may lie lower. Further electrons count as the defect's if a metal within 4.2 Å of the H has a good share of them, so their trap may be a new bond beside it. Some starts at −1 moved metals or an O by 1 to 3 Å to make room for one, and how fast such a form arises is unknown. The learned potential followed up only the first round of those starts, and only where that gave a new or lower form. A formation energy has the Fermi level at the conduction edge, counts O from ½O₂ and H from ½H₂ at rest, and has Kumagai and Oba's correction for a charge's images. A level (q/q′) is the Fermi level at which those charges tie. Levels are counted from the same method's conduction edge in the perfect cell, with its atoms at rest, so a negative one is in the gap and a positive one in the band. A site that has no such form, as one that traps nothing, has no value. From each method's conduction edge, 29 levels lay on average 0.57 eV higher in r²SCAN than in the RPA with G₀W₀'s edge, and 0.40 higher in HSE06 (19 and 14% of G₀W₀'s gap). DD-PBE0's and HISS's differed from the RPA's by 2 and 5% of it (root mean squares), though their gaps are 17% wider. In a larger sample r²SCAN's offset from the RPA was about 60% greater in Ga₂O₃ than in In-rich films, and HSE06's 35% (from seven and eight levels), so both probably understate a fall in levels with Ga. Shallow forms may ionise in a larger cell, and are commonest in films with little Ga. We found no measured thermodynamic level or formation energy of this defect in an amorphous film, so those and their trends with composition are unchecked. In crystalline ZnO, r²SCAN makes H on an O site a shallow donor, as is observed. Five of hydrogen's harmonic wavenumbers in crystalline ZnO and In₂O₃ were 5.3% from measured ones in r²SCAN (root mean square, with the stretches' anharmonicity taken out), which just misses our bar of 5%. This defect's two were 8% low and 5% high. HSE06's gap of amorphous InGaZnO₄ is 21% under measured ones, and DD-PBE0's and HISS's are 8 to 9% over."], "members": [{"member": "cell 1, site 135 (InGa3)", "r²SCAN": 0.72, "HSE06": 0.49, "DD-PBE0": 0.06, "HISS": 0.16, "HSE06, relaxed": 0.46}, {"member": "cell 1, site 140 (In2Ga2)", "r²SCAN": 0.74, "HSE06": 0.53, "DD-PBE0": 0.1, "HISS": 0.19, "HSE06, relaxed": 0.5}, {"member": "cell 1, site 165 (InGa2)", "r²SCAN": 0.98, "HSE06": 0.84, "DD-PBE0": 0.45, "HISS": 0.62}, {"member": "cell 2, site 159 (In4)", "note": "Its trapped form is shallow in r²SCAN.", "r²SCAN": 0.61, "HSE06": 0.48, "DD-PBE0": 0.05, "HISS": 0.11, "HSE06, relaxed": 0.45}, {"member": "cell 2, site 164 (In2Ga)", "r²SCAN": 0.21, "HSE06": -0.06, "DD-PBE0": -0.51, "HISS": -0.48, "HSE06, relaxed": -0.1}, {"member": "cell 2, site 166 (Ga4)", "r²SCAN": 0.92, "HSE06": 0.73, "DD-PBE0": 0.29, "HISS": 0.33, "HSE06, relaxed": 0.7}, {"member": "cell 3, site 121 (InGa2)", "r²SCAN": 0.57, "HSE06": 0.42, "DD-PBE0": 0.01, "HISS": 0.2, "HSE06, relaxed": 0.38}, {"member": "cell 3, site 164 (InGa2)", "r²SCAN": 0.84, "HSE06": 0.62, "DD-PBE0": 0.2, "HISS": 0.38, "HSE06, relaxed": 0.58}, {"member": "cell 3, site 99 (Ga3)", "r²SCAN": 0.78, "HSE06": 0.54, "DD-PBE0": 0.1, "HISS": 0.18, "HSE06, relaxed": 0.51}, {"member": "cell 4, site 116 (InGa2)", "note": "Its trapped form is shallow in r²SCAN.", "r²SCAN": 0.7, "HSE06": 0.47, "DD-PBE0": 0.04, "HISS": 0.1, "HSE06, relaxed": 0.44}, {"member": "cell 4, site 120 (Ga3)", "r²SCAN": 1.17, "HSE06": 0.93, "DD-PBE0": 0.5, "HISS": 0.6, "HSE06, relaxed": 0.9}, {"member": "cell 4, site 93 (InGa3)", "note": "Its defect led to a lower form of the cell. Its trapped form is shallow in r²SCAN.", "r²SCAN": 0.88, "HSE06": 0.74, "DD-PBE0": 0.34, "HISS": 0.54, "HSE06, relaxed": 0.69}, {"member": "cell 5, site 73 (In2Ga)", "r²SCAN": 0.58, "HSE06": 0.29, "DD-PBE0": -0.15, "HISS": -0.1, "HSE06, relaxed": 0.25}, {"member": "cell 5, site 80 (In3Ga)", "r²SCAN": 0.65, "HSE06": 0.5, "DD-PBE0": 0.08, "HISS": 0.2, "HSE06, relaxed": 0.46}, {"member": "cell 5, site 87 (In2Ga2)", "r²SCAN": 0.64, "HSE06": 0.44, "DD-PBE0": -0.01, "HISS": 0.02, "HSE06, relaxed": 0.4}, {"member": "cell 6, site 135 (Ga3)", "r²SCAN": 1.14, "HSE06": 0.87, "DD-PBE0": 0.44, "HISS": 0.52, "HSE06, relaxed": 0.84}, {"member": "cell 6, site 160 (InGa3)", "r²SCAN": 0.72, "HSE06": 0.53, "DD-PBE0": 0.12, "HISS": 0.26}, {"member": "cell 6, site 92 (Ga2)", "r²SCAN": 0.57, "HSE06": 0.38, "DD-PBE0": -0.05, "HISS": 0.0, "HSE06, relaxed": 0.35}, {"member": "cell 7, site 105 (Ga3)", "r²SCAN": 0.96, "HSE06": 0.83, "DD-PBE0": 0.44, "HISS": 0.62, "HSE06, relaxed": 0.8}, {"member": "cell 7, site 131 (InGa2)", "r²SCAN": 0.71, "HSE06": 0.6, "DD-PBE0": 0.18, "HISS": 0.29, "HSE06, relaxed": 0.56}, {"member": "cell 7, site 89 (Ga3)", "r²SCAN": 0.56, "HSE06": 0.39, "DD-PBE0": -0.06, "HISS": -0.01, "HSE06, relaxed": 0.36}, {"member": "cell 8, site 115 (In2Ga)", "r²SCAN": 0.96, "HSE06": 0.73, "DD-PBE0": 0.27, "HISS": 0.28, "HSE06, relaxed": 0.69}, {"member": "cell 8, site 72 (InGa2)", "r²SCAN": 0.98, "HSE06": 0.82, "DD-PBE0": 0.41, "HISS": 0.62, "HSE06, relaxed": 0.78}, {"member": "cell 8, site 95 (In2Ga)", "r²SCAN": 0.66, "HSE06": 0.52, "DD-PBE0": 0.12, "HISS": 0.32, "HSE06, relaxed": 0.48}], "agreement": {"margin": 0.05, "all methods": {"on_each_member's_sign": {"agree": 16, "disagree": 3, "too_close_to_tell": 5}, "on_each_pair's_order": {"agree": 193, "disagree": 14, "too_close_to_tell": 69}}, "HSE06 against r²SCAN": {"on_each_member's_sign": {"agree": 23, "disagree": 1}, "on_each_pair's_order": {"agree": 210, "disagree": 1, "too_close_to_tell": 65}, "mean_difference": -0.193, "mean_absolute_difference_as_percent_of_the_mean_size": 25.3, "mean_absolute_difference_in_changes_between_members_as_percent_of_their_mean_size": 24.7}, "DD-PBE0 against r²SCAN": {"on_each_member's_sign": {"agree": 16, "disagree": 3, "too_close_to_tell": 5}, "on_each_pair's_order": {"agree": 208, "disagree": 3, "too_close_to_tell": 65}, "mean_difference": -0.618, "mean_absolute_difference_as_percent_of_the_mean_size": 81.3, "mean_absolute_difference_in_changes_between_members_as_percent_of_their_mean_size": 31.5}, "HISS against r²SCAN": {"on_each_member's_sign": {"agree": 19, "disagree": 2, "too_close_to_tell": 3}, "on_each_pair's_order": {"agree": 200, "disagree": 13, "too_close_to_tell": 63}, "mean_difference": -0.512, "mean_absolute_difference_as_percent_of_the_mean_size": 67.4, "mean_absolute_difference_in_changes_between_members_as_percent_of_their_mean_size": 57.0}, "HSE06, relaxed against r²SCAN": {"on_each_member's_sign": {"agree": 21, "disagree": 1}, "on_each_pair's_order": {"agree": 179, "disagree": 0, "too_close_to_tell": 52}, "mean_difference": -0.23, "mean_absolute_difference_as_percent_of_the_mean_size": 30.6, "mean_absolute_difference_in_changes_between_members_as_percent_of_their_mean_size": 24.2}}}, {"quantity": "the formation energy at charge +1, in eV", "methods_and_checks": ["Plane-wave PAW DFT, in periodic amorphous cells of about 72 metal atoms that a learned potential quenched and r²SCAN relaxed. r²SCAN found the structures, and the hybrids are single points there. DD-PBE0 has 1/ε∞ of exact exchange, and HISS is a double range-separated hybrid. \"HSE06, relaxed\" is no single point, but has each structure converged again in HSE06. At each charge DFT relaxed starting structures about the site, and for a full shell that stayed there a learned potential proposed more. The lowest form at the site was taken, which needn't be the lowest in the cell. Where hops were searched, it then settled, step by step, into any lower minimum that it reaches with its electrons kept, either over less than 0.2 eV or, if that minimum is no hop away, by a way no higher than its lowest hop. Values are for the settled form unless they say otherwise. Only forms with the H on metal were searched, and a hydroxyl beside trapped electrons may lie lower. Further electrons count as the defect's if a metal within 4.2 Å of the H has a good share of them, so their trap may be a new bond beside it. Some starts at −1 moved metals or an O by 1 to 3 Å to make room for one, and how fast such a form arises is unknown. The learned potential followed up only the first round of those starts, and only where that gave a new or lower form. A formation energy has the Fermi level at the conduction edge, counts O from ½O₂ and H from ½H₂ at rest, and has Kumagai and Oba's correction for a charge's images. A level (q/q′) is the Fermi level at which those charges tie. Levels are counted from the same method's conduction edge in the perfect cell, with its atoms at rest, so a negative one is in the gap and a positive one in the band. A site that has no such form, as one that traps nothing, has no value. From each method's conduction edge, 29 levels lay on average 0.57 eV higher in r²SCAN than in the RPA with G₀W₀'s edge, and 0.40 higher in HSE06 (19 and 14% of G₀W₀'s gap). DD-PBE0's and HISS's differed from the RPA's by 2 and 5% of it (root mean squares), though their gaps are 17% wider. In a larger sample r²SCAN's offset from the RPA was about 60% greater in Ga₂O₃ than in In-rich films, and HSE06's 35% (from seven and eight levels), so both probably understate a fall in levels with Ga. Shallow forms may ionise in a larger cell, and are commonest in films with little Ga. We found no measured thermodynamic level or formation energy of this defect in an amorphous film, so those and their trends with composition are unchecked. In crystalline ZnO, r²SCAN makes H on an O site a shallow donor, as is observed. Five of hydrogen's harmonic wavenumbers in crystalline ZnO and In₂O₃ were 5.3% from measured ones in r²SCAN (root mean square, with the stretches' anharmonicity taken out), which just misses our bar of 5%. This defect's two were 8% low and 5% high. HSE06's gap of amorphous InGaZnO₄ is 21% under measured ones, and DD-PBE0's and HISS's are 8 to 9% over."], "members": [{"member": "cell 1, site 135 (InGa3)", "r²SCAN": 3.85, "HSE06": 3.85, "DD-PBE0": 4.31, "HISS": 4.49, "HSE06, relaxed": 3.86}, {"member": "cell 1, site 140 (In2Ga2)", "r²SCAN": 3.2, "HSE06": 3.15, "DD-PBE0": 3.6, "HISS": 3.68, "HSE06, relaxed": 3.18}, {"member": "cell 1, site 165 (InGa2)", "r²SCAN": 3.24, "HSE06": 3.13, "DD-PBE0": 3.53, "HISS": 3.44, "HSE06, relaxed": 3.15}, {"member": "cell 2, site 159 (In4)", "r²SCAN": 2.93, "HSE06": 2.94, "DD-PBE0": 3.41, "HISS": 3.57, "HSE06, relaxed": 2.96}, {"member": "cell 2, site 164 (In2Ga)", "r²SCAN": 3.64, "HSE06": 3.77, "DD-PBE0": 4.28, "HISS": 4.55, "HSE06, relaxed": 3.8}, {"member": "cell 2, site 166 (Ga4)", "r²SCAN": 3.6, "HSE06": 3.61, "DD-PBE0": 4.08, "HISS": 4.2, "HSE06, relaxed": 3.64}, {"member": "cell 3, site 121 (InGa2)", "r²SCAN": 3.45, "HSE06": 3.51, "DD-PBE0": 3.98, "HISS": 4.17, "HSE06, relaxed": 3.54}, {"member": "cell 3, site 164 (InGa2)", "r²SCAN": 3.0, "HSE06": 2.99, "DD-PBE0": 3.44, "HISS": 3.53, "HSE06, relaxed": 3.04}, {"member": "cell 3, site 99 (Ga3)", "r²SCAN": 3.4, "HSE06": 3.46, "DD-PBE0": 3.93, "HISS": 4.15, "HSE06, relaxed": 3.47}, {"member": "cell 4, site 116 (InGa2)", "r²SCAN": 3.47, "HSE06": 3.42, "DD-PBE0": 3.87, "HISS": 3.94, "HSE06, relaxed": 3.44}, {"member": "cell 4, site 120 (Ga3)", "note": "Its own metals are InGa3.", "r²SCAN": 3.83, "HSE06": 3.9, "DD-PBE0": 4.36, "HISS": 4.47, "HSE06, relaxed": 3.92}, {"member": "cell 4, site 93 (InGa3)", "note": "Its defect led to a lower form of the cell.", "r²SCAN": 3.1, "HSE06": 3.09, "DD-PBE0": 3.54, "HISS": 3.62, "HSE06, relaxed": 3.13}, {"member": "cell 5, site 73 (In2Ga)", "note": "Its own metals are InGa2.", "r²SCAN": 2.95, "HSE06": 3.1, "DD-PBE0": 3.59, "HISS": 3.83, "HSE06, relaxed": 3.15}, {"member": "cell 5, site 80 (In3Ga)", "r²SCAN": 3.42, "HSE06": 3.47, "DD-PBE0": 3.95, "HISS": 4.14, "HSE06, relaxed": 3.51}, {"member": "cell 5, site 87 (In2Ga2)", "r²SCAN": 3.88, "HSE06": 4.03, "DD-PBE0": 4.54, "HISS": 4.88}, {"member": "cell 6, site 135 (Ga3)", "r²SCAN": 2.65, "HSE06": 2.7, "DD-PBE0": 3.16, "HISS": 3.31, "HSE06, relaxed": 2.73}, {"member": "cell 6, site 160 (InGa3)", "r²SCAN": 4.14, "HSE06": 4.21, "DD-PBE0": 4.69, "HISS": 4.9, "HSE06, relaxed": 4.24}, {"member": "cell 6, site 92 (Ga2)", "r²SCAN": 3.29, "HSE06": 3.36, "DD-PBE0": 3.83, "HISS": 3.99, "HSE06, relaxed": 3.39}, {"member": "cell 7, site 105 (Ga3)", "r²SCAN": 2.93, "HSE06": 2.96, "DD-PBE0": 3.4, "HISS": 3.48, "HSE06, relaxed": 3.0}, {"member": "cell 7, site 131 (InGa2)", "r²SCAN": 3.56, "HSE06": 3.66, "DD-PBE0": 4.15, "HISS": 4.36, "HSE06, relaxed": 3.7}, {"member": "cell 7, site 89 (Ga3)", "r²SCAN": 3.49, "HSE06": 3.48, "DD-PBE0": 3.95, "HISS": 4.06, "HSE06, relaxed": 3.5}, {"member": "cell 8, site 115 (In2Ga)", "r²SCAN": 3.32, "HSE06": 3.45, "DD-PBE0": 3.95, "HISS": 4.2, "HSE06, relaxed": 3.46}, {"member": "cell 8, site 72 (InGa2)", "r²SCAN": 3.68, "HSE06": 3.7, "DD-PBE0": 4.15, "HISS": 4.24, "HSE06, relaxed": 3.73}, {"member": "cell 8, site 95 (In2Ga)", "r²SCAN": 2.96, "HSE06": 2.96, "DD-PBE0": 3.4, "HISS": 3.48, "HSE06, relaxed": 3.0}], "agreement": {"margin": 0.05, "all methods": {"on_each_member's_sign": {"agree": 24, "disagree": 0}, "on_each_pair's_order": {"agree": 222, "disagree": 15, "too_close_to_tell": 39}}, "HSE06 against r²SCAN": {"on_each_member's_sign": {"agree": 24, "disagree": 0}, "on_each_pair's_order": {"agree": 238, "disagree": 0, "too_close_to_tell": 38}, "mean_difference": 0.0383, "mean_absolute_difference_as_percent_of_the_mean_size": 1.7, "mean_absolute_difference_in_changes_between_members_as_percent_of_their_mean_size": 17.7}, "DD-PBE0 against r²SCAN": {"on_each_member's_sign": {"agree": 24, "disagree": 0}, "on_each_pair's_order": {"agree": 235, "disagree": 3, "too_close_to_tell": 38}, "mean_difference": 0.505, "mean_absolute_difference_as_percent_of_the_mean_size": 15.0, "mean_absolute_difference_in_changes_between_members_as_percent_of_their_mean_size": 23.3}, "HISS against r²SCAN": {"on_each_member's_sign": {"agree": 24, "disagree": 0}, "on_each_pair's_order": {"agree": 223, "disagree": 15, "too_close_to_tell": 38}, "mean_difference": 0.654, "mean_absolute_difference_as_percent_of_the_mean_size": 19.4, "mean_absolute_difference_in_changes_between_members_as_percent_of_their_mean_size": 45.8}, "HSE06, relaxed against r²SCAN": {"on_each_member's_sign": {"agree": 23, "disagree": 0}, "on_each_pair's_order": {"agree": 216, "disagree": 0, "too_close_to_tell": 37}, "mean_difference": 0.0626, "mean_absolute_difference_as_percent_of_the_mean_size": 2.2, "mean_absolute_difference_in_changes_between_members_as_percent_of_their_mean_size": 17.9}}}, {"quantity": "the formation energy at charge −1, in eV", "methods_and_checks": ["Plane-wave PAW DFT, in periodic amorphous cells of about 72 metal atoms that a learned potential quenched and r²SCAN relaxed. r²SCAN found the structures, and the hybrids are single points there. DD-PBE0 has 1/ε∞ of exact exchange, and HISS is a double range-separated hybrid. \"HSE06, relaxed\" is no single point, but has each structure converged again in HSE06. At each charge DFT relaxed starting structures about the site, and for a full shell that stayed there a learned potential proposed more. The lowest form at the site was taken, which needn't be the lowest in the cell. Where hops were searched, it then settled, step by step, into any lower minimum that it reaches with its electrons kept, either over less than 0.2 eV or, if that minimum is no hop away, by a way no higher than its lowest hop. Values are for the settled form unless they say otherwise. Only forms with the H on metal were searched, and a hydroxyl beside trapped electrons may lie lower. Further electrons count as the defect's if a metal within 4.2 Å of the H has a good share of them, so their trap may be a new bond beside it. Some starts at −1 moved metals or an O by 1 to 3 Å to make room for one, and how fast such a form arises is unknown. The learned potential followed up only the first round of those starts, and only where that gave a new or lower form. A formation energy has the Fermi level at the conduction edge, counts O from ½O₂ and H from ½H₂ at rest, and has Kumagai and Oba's correction for a charge's images. A level (q/q′) is the Fermi level at which those charges tie. Levels are counted from the same method's conduction edge in the perfect cell, with its atoms at rest, so a negative one is in the gap and a positive one in the band. A site that has no such form, as one that traps nothing, has no value. From each method's conduction edge, 29 levels lay on average 0.57 eV higher in r²SCAN than in the RPA with G₀W₀'s edge, and 0.40 higher in HSE06 (19 and 14% of G₀W₀'s gap). DD-PBE0's and HISS's differed from the RPA's by 2 and 5% of it (root mean squares), though their gaps are 17% wider. In a larger sample r²SCAN's offset from the RPA was about 60% greater in Ga₂O₃ than in In-rich films, and HSE06's 35% (from seven and eight levels), so both probably understate a fall in levels with Ga. Shallow forms may ionise in a larger cell, and are commonest in films with little Ga. We found no measured thermodynamic level or formation energy of this defect in an amorphous film, so those and their trends with composition are unchecked. In crystalline ZnO, r²SCAN makes H on an O site a shallow donor, as is observed. Five of hydrogen's harmonic wavenumbers in crystalline ZnO and In₂O₃ were 5.3% from measured ones in r²SCAN (root mean square, with the stretches' anharmonicity taken out), which just misses our bar of 5%. This defect's two were 8% low and 5% high. HSE06's gap of amorphous InGaZnO₄ is 21% under measured ones, and DD-PBE0's and HISS's are 8 to 9% over."], "members": [{"member": "cell 1, site 135 (InGa3)", "r²SCAN": 5.29, "HSE06": 4.82, "DD-PBE0": 4.44, "HISS": 4.8, "HSE06, relaxed": 4.78}, {"member": "cell 1, site 140 (In2Ga2)", "r²SCAN": 4.69, "HSE06": 4.21, "DD-PBE0": 3.81, "HISS": 4.06, "HSE06, relaxed": 4.17}, {"member": "cell 1, site 165 (InGa2)", "r²SCAN": 5.2, "HSE06": 4.82, "DD-PBE0": 4.42, "HISS": 4.67}, {"member": "cell 2, site 159 (In4)", "note": "Its trapped form is shallow in r²SCAN.", "r²SCAN": 4.08, "HSE06": 3.62, "DD-PBE0": 3.24, "HISS": 3.58, "HSE06, relaxed": 3.58}, {"member": "cell 2, site 164 (In2Ga)", "r²SCAN": 4.07, "HSE06": 3.65, "DD-PBE0": 3.26, "HISS": 3.59, "HSE06, relaxed": 3.6}, {"member": "cell 2, site 166 (Ga4)", "r²SCAN": 4.96, "HSE06": 4.61, "DD-PBE0": 4.2, "HISS": 4.48, "HSE06, relaxed": 4.58}, {"member": "cell 3, site 121 (InGa2)", "r²SCAN": 4.58, "HSE06": 4.34, "DD-PBE0": 4.01, "HISS": 4.56, "HSE06, relaxed": 4.29}, {"member": "cell 3, site 164 (InGa2)", "r²SCAN": 4.67, "HSE06": 4.22, "DD-PBE0": 3.84, "HISS": 4.29, "HSE06, relaxed": 4.2}, {"member": "cell 3, site 99 (Ga3)", "r²SCAN": 4.96, "HSE06": 4.53, "DD-PBE0": 4.14, "HISS": 4.5, "HSE06, relaxed": 4.49}, {"member": "cell 4, site 116 (InGa2)", "note": "Its trapped form is shallow in r²SCAN.", "r²SCAN": 4.39, "HSE06": 3.88, "DD-PBE0": 3.5, "HISS": 3.82, "HSE06, relaxed": 3.83}, {"member": "cell 4, site 120 (Ga3)", "r²SCAN": 5.47, "HSE06": 5.1, "DD-PBE0": 4.72, "HISS": 5.1, "HSE06, relaxed": 5.07}, {"member": "cell 4, site 93 (InGa3)", "note": "Its defect led to a lower form of the cell. Its trapped form is shallow in r²SCAN.", "r²SCAN": 4.86, "HSE06": 4.57, "DD-PBE0": 4.23, "HISS": 4.7, "HSE06, relaxed": 4.51}, {"member": "cell 5, site 73 (In2Ga)", "r²SCAN": 4.1, "HSE06": 3.68, "DD-PBE0": 3.28, "HISS": 3.64, "HSE06, relaxed": 3.65}, {"member": "cell 5, site 80 (In3Ga)", "r²SCAN": 4.72, "HSE06": 4.47, "DD-PBE0": 4.11, "HISS": 4.55, "HSE06, relaxed": 4.42}, {"member": "cell 5, site 87 (In2Ga2)", "r²SCAN": 5.03, "HSE06": 4.58, "DD-PBE0": 4.2, "HISS": 4.55, "HSE06, relaxed": 4.55}, {"member": "cell 6, site 135 (Ga3)", "r²SCAN": 4.92, "HSE06": 4.45, "DD-PBE0": 4.04, "HISS": 4.34, "HSE06, relaxed": 4.41}, {"member": "cell 6, site 160 (InGa3)", "r²SCAN": 5.57, "HSE06": 5.27, "DD-PBE0": 4.92, "HISS": 5.43}, {"member": "cell 6, site 92 (Ga2)", "r²SCAN": 4.07, "HSE06": 3.69, "DD-PBE0": 3.3, "HISS": 3.65, "HSE06, relaxed": 3.65}, {"member": "cell 7, site 105 (Ga3)", "r²SCAN": 4.86, "HSE06": 4.63, "DD-PBE0": 4.27, "HISS": 4.72, "HSE06, relaxed": 4.59}, {"member": "cell 7, site 131 (InGa2)", "r²SCAN": 4.76, "HSE06": 4.58, "DD-PBE0": 4.25, "HISS": 4.85, "HSE06, relaxed": 4.52}, {"member": "cell 7, site 89 (Ga3)", "r²SCAN": 4.37, "HSE06": 3.89, "DD-PBE0": 3.45, "HISS": 3.62, "HSE06, relaxed": 3.85}, {"member": "cell 8, site 115 (In2Ga)", "r²SCAN": 4.4, "HSE06": 3.97, "DD-PBE0": 3.59, "HISS": 3.97, "HSE06, relaxed": 3.93}, {"member": "cell 8, site 72 (InGa2)", "r²SCAN": 4.85, "HSE06": 4.48, "DD-PBE0": 4.1, "HISS": 4.53, "HSE06, relaxed": 4.44}, {"member": "cell 8, site 95 (In2Ga)", "r²SCAN": 4.28, "HSE06": 3.99, "DD-PBE0": 3.63, "HISS": 4.13, "HSE06, relaxed": 3.95}], "agreement": {"margin": 0.05, "all methods": {"on_each_member's_sign": {"agree": 24, "disagree": 0}, "on_each_pair's_order": {"agree": 209, "disagree": 28, "too_close_to_tell": 39}}, "HSE06 against r²SCAN": {"on_each_member's_sign": {"agree": 24, "disagree": 0}, "on_each_pair's_order": {"agree": 230, "disagree": 9, "too_close_to_tell": 37}, "mean_difference": -0.379, "mean_absolute_difference_as_percent_of_the_mean_size": 8.0, "mean_absolute_difference_in_changes_between_members_as_percent_of_their_mean_size": 21.2}, "DD-PBE0 against r²SCAN": {"on_each_member's_sign": {"agree": 24, "disagree": 0}, "on_each_pair's_order": {"agree": 229, "disagree": 15, "too_close_to_tell": 32}, "mean_difference": -0.758, "mean_absolute_difference_as_percent_of_the_mean_size": 16.1, "mean_absolute_difference_in_changes_between_members_as_percent_of_their_mean_size": 25.7}, "HISS against r²SCAN": {"on_each_member's_sign": {"agree": 24, "disagree": 0}, "on_each_pair's_order": {"agree": 211, "disagree": 28, "too_close_to_tell": 37}, "mean_difference": -0.376, "mean_absolute_difference_as_percent_of_the_mean_size": 8.1, "mean_absolute_difference_in_changes_between_members_as_percent_of_their_mean_size": 46.3}, "HSE06, relaxed against r²SCAN": {"on_each_member's_sign": {"agree": 22, "disagree": 0}, "on_each_pair's_order": {"agree": 190, "disagree": 9, "too_close_to_tell": 32}, "mean_difference": -0.424, "mean_absolute_difference_as_percent_of_the_mean_size": 9.1, "mean_absolute_difference_in_changes_between_members_as_percent_of_their_mean_size": 23.1}}}, {"quantity": "the energy of filling the same site's vacancy from H₂, from charge 0 to +1, for each H and with electrons at the conduction edge, in eV", "methods_and_checks": ["Plane-wave PAW DFT, in periodic amorphous cells of about 72 metal atoms that a learned potential quenched and r²SCAN relaxed. r²SCAN found the structures, and the hybrids are single points there. DD-PBE0 has 1/ε∞ of exact exchange, and HISS is a double range-separated hybrid. \"HSE06, relaxed\" is no single point, but has each structure converged again in HSE06. At each charge DFT relaxed starting structures about the site, and for a full shell that stayed there a learned potential proposed more. The lowest form at the site was taken, which needn't be the lowest in the cell. Where hops were searched, it then settled, step by step, into any lower minimum that it reaches with its electrons kept, either over less than 0.2 eV or, if that minimum is no hop away, by a way no higher than its lowest hop. Values are for the settled form unless they say otherwise. Only forms with the H on metal were searched, and a hydroxyl beside trapped electrons may lie lower. Further electrons count as the defect's if a metal within 4.2 Å of the H has a good share of them, so their trap may be a new bond beside it. Some starts at −1 moved metals or an O by 1 to 3 Å to make room for one, and how fast such a form arises is unknown. The learned potential followed up only the first round of those starts, and only where that gave a new or lower form. A formation energy has the Fermi level at the conduction edge, counts O from ½O₂ and H from ½H₂ at rest, and has Kumagai and Oba's correction for a charge's images. A level (q/q′) is the Fermi level at which those charges tie. Levels are counted from the same method's conduction edge in the perfect cell, with its atoms at rest, so a negative one is in the gap and a positive one in the band. A site that has no such form, as one that traps nothing, has no value. From each method's conduction edge, 29 levels lay on average 0.57 eV higher in r²SCAN than in the RPA with G₀W₀'s edge, and 0.40 higher in HSE06 (19 and 14% of G₀W₀'s gap). DD-PBE0's and HISS's differed from the RPA's by 2 and 5% of it (root mean squares), though their gaps are 17% wider. In a larger sample r²SCAN's offset from the RPA was about 60% greater in Ga₂O₃ than in In-rich films, and HSE06's 35% (from seven and eight levels), so both probably understate a fall in levels with Ga. Shallow forms may ionise in a larger cell, and are commonest in films with little Ga. We found no measured thermodynamic level or formation energy of this defect in an amorphous film, so those and their trends with composition are unchecked. In crystalline ZnO, r²SCAN makes H on an O site a shallow donor, as is observed. Five of hydrogen's harmonic wavenumbers in crystalline ZnO and In₂O₃ were 5.3% from measured ones in r²SCAN (root mean square, with the stretches' anharmonicity taken out), which just misses our bar of 5%. This defect's two were 8% low and 5% high. HSE06's gap of amorphous InGaZnO₄ is 21% under measured ones, and DD-PBE0's and HISS's are 8 to 9% over."], "members": [{"member": "cell 1, site 135 (InGa3)", "r²SCAN": -0.43, "HSE06": -0.19, "DD-PBE0": 0.19, "HISS": -0.02, "HSE06, relaxed": -0.17}, {"member": "cell 1, site 140 (In2Ga2)", "r²SCAN": -0.75, "HSE06": -0.51, "DD-PBE0": -0.14, "HISS": -0.39, "HSE06, relaxed": -0.48}, {"member": "cell 1, site 165 (InGa2)", "r²SCAN": -1.14, "HSE06": -1.11, "DD-PBE0": -0.8, "HISS": -1.28, "HSE06, relaxed": -1.08}, {"member": "cell 2, site 159 (In4)", "r²SCAN": -0.19, "HSE06": 0.12, "DD-PBE0": 0.52, "HISS": 0.37, "HSE06, relaxed": 0.14}, {"member": "cell 2, site 164 (In2Ga)", "r²SCAN": -0.06, "HSE06": 0.25, "DD-PBE0": 0.67, "HISS": 0.55, "HSE06, relaxed": 0.29}, {"member": "cell 2, site 166 (Ga4)", "r²SCAN": -0.13, "HSE06": -0.02, "DD-PBE0": 0.35, "HISS": 0.13, "HSE06, relaxed": 0.01}, {"member": "cell 3, site 121 (InGa2)", "r²SCAN": -0.37, "HSE06": -0.1, "DD-PBE0": 0.29, "HISS": 0.08, "HSE06, relaxed": -0.07}, {"member": "cell 3, site 164 (InGa2)", "r²SCAN": -1.02, "HSE06": -0.75, "DD-PBE0": -0.34, "HISS": -0.47, "HSE06, relaxed": -0.7}, {"member": "cell 3, site 99 (Ga3)", "r²SCAN": -0.91, "HSE06": -0.74, "DD-PBE0": -0.37, "HISS": -0.64, "HSE06, relaxed": -0.7}, {"member": "cell 4, site 116 (InGa2)", "r²SCAN": -0.13, "HSE06": 0.11, "DD-PBE0": 0.51, "HISS": 0.33, "HSE06, relaxed": 0.14}, {"member": "cell 4, site 120 (Ga3)", "r²SCAN": -0.67, "HSE06": -0.42, "DD-PBE0": -0.03, "HISS": -0.25, "HSE06, relaxed": -0.41}, {"member": "cell 5, site 73 (In2Ga)", "r²SCAN": -0.03, "HSE06": 0.19, "DD-PBE0": 0.56, "HISS": 0.26, "HSE06, relaxed": 0.23}, {"member": "cell 5, site 80 (In3Ga)", "r²SCAN": -0.44, "HSE06": -0.2, "DD-PBE0": 0.18, "HISS": -0.07, "HSE06, relaxed": -0.15}, {"member": "cell 5, site 87 (In2Ga2)", "r²SCAN": -0.07, "HSE06": 0.27, "DD-PBE0": 0.7, "HISS": 0.64}, {"member": "cell 6, site 135 (Ga3)", "r²SCAN": -0.97, "HSE06": -0.68, "DD-PBE0": -0.29, "HISS": -0.49, "HSE06, relaxed": -0.65}, {"member": "cell 6, site 160 (InGa3)", "r²SCAN": -0.64, "HSE06": -0.38, "DD-PBE0": 0.01, "HISS": -0.19, "HSE06, relaxed": -0.35}, {"member": "cell 6, site 92 (Ga2)", "r²SCAN": 0.3, "HSE06": 0.53, "DD-PBE0": 0.93, "HISS": 0.75, "HSE06, relaxed": 0.57}, {"member": "cell 7, site 105 (Ga3)", "r²SCAN": -1.12, "HSE06": -0.87, "DD-PBE0": -0.5, "HISS": -0.76, "HSE06, relaxed": -0.83}, {"member": "cell 7, site 131 (InGa2)", "r²SCAN": -0.14, "HSE06": 0.17, "DD-PBE0": 0.58, "HISS": 0.43, "HSE06, relaxed": 0.21}, {"member": "cell 7, site 89 (Ga3)", "r²SCAN": -0.3, "HSE06": -0.12, "DD-PBE0": 0.25, "HISS": 0.0, "HSE06, relaxed": -0.08}, {"member": "cell 8, site 115 (In2Ga)", "r²SCAN": -0.17, "HSE06": 0.13, "DD-PBE0": 0.54, "HISS": 0.37, "HSE06, relaxed": 0.15}, {"member": "cell 8, site 72 (InGa2)", "r²SCAN": -0.21, "HSE06": 0.13, "DD-PBE0": 0.54, "HISS": 0.39, "HSE06, relaxed": 0.15}, {"member": "cell 8, site 95 (In2Ga)", "r²SCAN": -0.75, "HSE06": -0.44, "DD-PBE0": -0.04, "HISS": -0.22, "HSE06, relaxed": -0.4}], "agreement": {"margin": 0.05, "all methods": {"on_each_member's_sign": {"agree": 7, "disagree": 12, "too_close_to_tell": 4}, "on_each_pair's_order": {"agree": 218, "disagree": 11, "too_close_to_tell": 24}}, "HSE06 against r²SCAN": {"on_each_member's_sign": {"agree": 14, "disagree": 7, "too_close_to_tell": 2}, "on_each_pair's_order": {"agree": 225, "disagree": 3, "too_close_to_tell": 25}, "mean_difference": 0.248, "mean_absolute_difference_as_percent_of_the_mean_size": 52.2, "mean_absolute_difference_in_changes_between_members_as_percent_of_their_mean_size": 16.6}, "DD-PBE0 against r²SCAN": {"on_each_member's_sign": {"agree": 7, "disagree": 12, "too_close_to_tell": 4}, "on_each_pair's_order": {"agree": 220, "disagree": 3, "too_close_to_tell": 30}, "mean_difference": 0.637, "mean_absolute_difference_as_percent_of_the_mean_size": 133.9, "mean_absolute_difference_in_changes_between_members_as_percent_of_their_mean_size": 21.9}, "HISS against r²SCAN": {"on_each_member's_sign": {"agree": 11, "disagree": 9, "too_close_to_tell": 3}, "on_each_pair's_order": {"agree": 218, "disagree": 11, "too_close_to_tell": 24}, "mean_difference": 0.429, "mean_absolute_difference_as_percent_of_the_mean_size": 92.7, "mean_absolute_difference_in_changes_between_members_as_percent_of_their_mean_size": 38.9}, "HSE06, relaxed against r²SCAN": {"on_each_member's_sign": {"agree": 14, "disagree": 6, "too_close_to_tell": 2}, "on_each_pair's_order": {"agree": 205, "disagree": 2, "too_close_to_tell": 24}, "mean_difference": 0.277, "mean_absolute_difference_as_percent_of_the_mean_size": 56.0, "mean_absolute_difference_in_changes_between_members_as_percent_of_their_mean_size": 16.0}}}, {"quantity": "the energy of filling the same site's vacancy from H₂, from charge +2 to +1, for each H and with electrons at the conduction edge, in eV", "methods_and_checks": ["Plane-wave PAW DFT, in periodic amorphous cells of about 72 metal atoms that a learned potential quenched and r²SCAN relaxed. r²SCAN found the structures, and the hybrids are single points there. DD-PBE0 has 1/ε∞ of exact exchange, and HISS is a double range-separated hybrid. \"HSE06, relaxed\" is no single point, but has each structure converged again in HSE06. At each charge DFT relaxed starting structures about the site, and for a full shell that stayed there a learned potential proposed more. The lowest form at the site was taken, which needn't be the lowest in the cell. Where hops were searched, it then settled, step by step, into any lower minimum that it reaches with its electrons kept, either over less than 0.2 eV or, if that minimum is no hop away, by a way no higher than its lowest hop. Values are for the settled form unless they say otherwise. Only forms with the H on metal were searched, and a hydroxyl beside trapped electrons may lie lower. Further electrons count as the defect's if a metal within 4.2 Å of the H has a good share of them, so their trap may be a new bond beside it. Some starts at −1 moved metals or an O by 1 to 3 Å to make room for one, and how fast such a form arises is unknown. The learned potential followed up only the first round of those starts, and only where that gave a new or lower form. A formation energy has the Fermi level at the conduction edge, counts O from ½O₂ and H from ½H₂ at rest, and has Kumagai and Oba's correction for a charge's images. A level (q/q′) is the Fermi level at which those charges tie. Levels are counted from the same method's conduction edge in the perfect cell, with its atoms at rest, so a negative one is in the gap and a positive one in the band. A site that has no such form, as one that traps nothing, has no value. From each method's conduction edge, 29 levels lay on average 0.57 eV higher in r²SCAN than in the RPA with G₀W₀'s edge, and 0.40 higher in HSE06 (19 and 14% of G₀W₀'s gap). DD-PBE0's and HISS's differed from the RPA's by 2 and 5% of it (root mean squares), though their gaps are 17% wider. In a larger sample r²SCAN's offset from the RPA was about 60% greater in Ga₂O₃ than in In-rich films, and HSE06's 35% (from seven and eight levels), so both probably understate a fall in levels with Ga. Shallow forms may ionise in a larger cell, and are commonest in films with little Ga. We found no measured thermodynamic level or formation energy of this defect in an amorphous film, so those and their trends with composition are unchecked. In crystalline ZnO, r²SCAN makes H on an O site a shallow donor, as is observed. Five of hydrogen's harmonic wavenumbers in crystalline ZnO and In₂O₃ were 5.3% from measured ones in r²SCAN (root mean square, with the stretches' anharmonicity taken out), which just misses our bar of 5%. This defect's two were 8% low and 5% high. HSE06's gap of amorphous InGaZnO₄ is 21% under measured ones, and DD-PBE0's and HISS's are 8 to 9% over."], "members": [{"member": "cell 1, site 135 (InGa3)", "r²SCAN": -0.52, "HSE06": -0.73, "DD-PBE0": -1.21, "HISS": -1.31, "HSE06, relaxed": -0.76}, {"member": "cell 1, site 140 (In2Ga2)", "r²SCAN": 0.09, "HSE06": -0.18, "DD-PBE0": -0.67, "HISS": -0.73, "HSE06, relaxed": -0.19}, {"member": "cell 1, site 165 (InGa2)", "r²SCAN": 0.47, "HSE06": 0.24, "DD-PBE0": -0.26, "HISS": -0.38, "HSE06, relaxed": 0.23}, {"member": "cell 2, site 159 (In4)", "r²SCAN": -0.13, "HSE06": -0.35, "DD-PBE0": -0.83, "HISS": -0.85, "HSE06, relaxed": -0.37}, {"member": "cell 2, site 164 (In2Ga)", "r²SCAN": -1.12, "HSE06": -1.21, "DD-PBE0": -1.62, "HISS": -1.54, "HSE06, relaxed": -1.23}, {"member": "cell 2, site 166 (Ga4)", "r²SCAN": -0.18, "HSE06": -0.33, "DD-PBE0": -0.78, "HISS": -0.69, "HSE06, relaxed": -0.35}, {"member": "cell 3, site 121 (InGa2)", "r²SCAN": 0.01, "HSE06": -0.26, "DD-PBE0": -0.73, "HISS": -0.83, "HSE06, relaxed": -0.29}, {"member": "cell 3, site 164 (InGa2)", "r²SCAN": 0.57, "HSE06": 0.44, "DD-PBE0": 0.0, "HISS": 0.06, "HSE06, relaxed": 0.42}, {"member": "cell 3, site 99 (Ga3)", "r²SCAN": -0.73, "HSE06": -0.87, "DD-PBE0": -1.32, "HISS": -1.29, "HSE06, relaxed": -0.91}, {"member": "cell 4, site 116 (InGa2)", "r²SCAN": -0.51, "HSE06": -0.72, "DD-PBE0": -1.22, "HISS": -1.4, "HSE06, relaxed": -0.76}, {"member": "cell 4, site 120 (Ga3)", "r²SCAN": -0.05, "HSE06": -0.14, "DD-PBE0": -0.58, "HISS": -0.56, "HSE06, relaxed": -0.18}, {"member": "cell 5, site 73 (In2Ga)", "r²SCAN": 0.08, "HSE06": -0.17, "DD-PBE0": -0.65, "HISS": -0.72, "HSE06, relaxed": -0.2}, {"member": "cell 5, site 80 (In3Ga)", "r²SCAN": -1.55, "HSE06": -1.73, "DD-PBE0": -2.19, "HISS": -2.25, "HSE06, relaxed": -1.69}, {"member": "cell 5, site 87 (In2Ga2)", "r²SCAN": -0.44, "HSE06": -0.58, "DD-PBE0": -1.03, "HISS": -0.97}, {"member": "cell 6, site 135 (Ga3)", "r²SCAN": -0.4, "HSE06": -0.57, "DD-PBE0": -1.04, "HISS": -1.08, "HSE06, relaxed": -0.59}, {"member": "cell 6, site 160 (InGa3)", "r²SCAN": -0.2, "HSE06": -0.39, "DD-PBE0": -0.87, "HISS": -0.99, "HSE06, relaxed": -0.42}, {"member": "cell 6, site 92 (Ga2)", "r²SCAN": -1.69, "HSE06": -1.91, "DD-PBE0": -2.39, "HISS": -2.53, "HSE06, relaxed": -1.93}, {"member": "cell 7, site 105 (Ga3)", "r²SCAN": -0.45, "HSE06": -0.56, "DD-PBE0": -1.02, "HISS": -1.07, "HSE06, relaxed": -0.56}, {"member": "cell 7, site 131 (InGa2)", "r²SCAN": -0.73, "HSE06": -0.87, "DD-PBE0": -1.35, "HISS": -1.44, "HSE06, relaxed": -0.9}, {"member": "cell 7, site 89 (Ga3)", "r²SCAN": -0.64, "HSE06": -0.83, "DD-PBE0": -1.29, "HISS": -1.3, "HSE06, relaxed": -0.86}, {"member": "cell 8, site 115 (In2Ga)", "r²SCAN": -1.34, "HSE06": -1.45, "DD-PBE0": -1.88, "HISS": -1.8, "HSE06, relaxed": -1.5}, {"member": "cell 8, site 72 (InGa2)", "r²SCAN": -0.66, "HSE06": -0.91, "DD-PBE0": -1.4, "HISS": -1.5, "HSE06, relaxed": -0.93}, {"member": "cell 8, site 95 (In2Ga)", "r²SCAN": -0.95, "HSE06": -1.08, "DD-PBE0": -1.54, "HISS": -1.54, "HSE06, relaxed": -1.12}], "agreement": {"margin": 0.05, "all methods": {"on_each_member's_sign": {"agree": 17, "disagree": 3, "too_close_to_tell": 3}, "on_each_pair's_order": {"agree": 223, "disagree": 8, "too_close_to_tell": 22}}, "HSE06 against r²SCAN": {"on_each_member's_sign": {"agree": 19, "disagree": 2, "too_close_to_tell": 2}, "on_each_pair's_order": {"agree": 236, "disagree": 1, "too_close_to_tell": 16}, "mean_difference": -0.178, "mean_absolute_difference_as_percent_of_the_mean_size": 30.3, "mean_absolute_difference_in_changes_between_members_as_percent_of_their_mean_size": 9.9}, "DD-PBE0 against r²SCAN": {"on_each_member's_sign": {"agree": 17, "disagree": 3, "too_close_to_tell": 3}, "on_each_pair's_order": {"agree": 236, "disagree": 4, "too_close_to_tell": 13}, "mean_difference": -0.643, "mean_absolute_difference_as_percent_of_the_mean_size": 109.5, "mean_absolute_difference_in_changes_between_members_as_percent_of_their_mean_size": 13.3}, "HISS against r²SCAN": {"on_each_member's_sign": {"agree": 18, "disagree": 3, "too_close_to_tell": 2}, "on_each_pair's_order": {"agree": 225, "disagree": 8, "too_close_to_tell": 20}, "mean_difference": -0.68, "mean_absolute_difference_as_percent_of_the_mean_size": 115.8, "mean_absolute_difference_in_changes_between_members_as_percent_of_their_mean_size": 25.2}, "HSE06, relaxed against r²SCAN": {"on_each_member's_sign": {"agree": 18, "disagree": 2, "too_close_to_tell": 2}, "on_each_pair's_order": {"agree": 216, "disagree": 1, "too_close_to_tell": 14}, "mean_difference": -0.203, "mean_absolute_difference_as_percent_of_the_mean_size": 34.1, "mean_absolute_difference_in_changes_between_members_as_percent_of_their_mean_size": 9.7}}}, {"quantity": "the barrier of the lowest hop found at charge +1 (H moves among the metals), in eV", "methods_and_checks": ["Plane-wave PAW DFT, in periodic amorphous cells of about 72 metal atoms that a learned potential quenched and r²SCAN relaxed. r²SCAN found the structures, and the hybrids are single points there. DD-PBE0 has 1/ε∞ of exact exchange, and HISS is a double range-separated hybrid. \"HSE06, relaxed\" is no single point, but has each structure converged again in HSE06. At each charge DFT relaxed starting structures about the site, and for a full shell that stayed there a learned potential proposed more. The lowest form at the site was taken, which needn't be the lowest in the cell. Where hops were searched, it then settled, step by step, into any lower minimum that it reaches with its electrons kept, either over less than 0.2 eV or, if that minimum is no hop away, by a way no higher than its lowest hop. Values are for the settled form unless they say otherwise. Only forms with the H on metal were searched, and a hydroxyl beside trapped electrons may lie lower. Further electrons count as the defect's if a metal within 4.2 Å of the H has a good share of them, so their trap may be a new bond beside it. Some starts at −1 moved metals or an O by 1 to 3 Å to make room for one, and how fast such a form arises is unknown. The learned potential followed up only the first round of those starts, and only where that gave a new or lower form. A hop moves an O or H by over 1.5 Å to another site, or changes what an H is bonded to. It keeps any trapped electrons at every minimum and saddle on its way, and in r²SCAN has a barrier back of at least 0.15 eV. Its barrier is r²SCAN's highest saddle over the start, with no zero-point energy or correction for images. Where it has several, those within 0.1 eV of that one were tested too, and some lower ones, as where its prefactor is large. Its rate adds the waiting time over any of them that lengthens the wait by a quarter or more in some method. An untested one may still be the slowest. A rate is along that one way, and counts no time in any minimum but the start. A hop's end may fall further. A single hop may be undone, so these aren't the activation energies of diffusion. A hop is a site's lowest of its sort in r²SCAN, even where the defect would sooner ionise. A site has no value where none of that sort was converged, and may have none where its search suggests a lower one, so those that have one needn't be typical. Nor has it one in a method in which the hop is shallow, with a filled level at its start or a counted saddle over the conduction edge or within 0.3 eV of it. Against the RPA at the same structures, 36 barriers of defects with H were on average 12% lower in r²SCAN, and 7 to 8% in HSE06 and DD-PBE0, while HISS's scattered by 12%. For 24 of bare vacancies, the root mean square difference was 5% in HSE06 and DD-PBE0, 10% in r²SCAN and 14% in HISS. Converged again in cells eight times as large, in r²SCAN at the lower cutoff, 61 barriers moved by 0.10 eV (root mean square; 12% of their mean), and most where the defect rearranges the film widely. Nine more had saddles whose filled level lay over r²SCAN's conduction edge or within 0.3 eV of it, and at least four of those ionised. Even with their electrons kept at the defect, the nine fell by 25% on average (17% in HSE06 at those structures), and two by over 75%. We found no measured barrier or rate that is known to be this defect's, so these values are unchecked. Models of films' anneals and transistors' drift that were built on like calculations have missed their tests against measurements."], "members": [{"member": "cell 1, site 135 (InGa3)", "r²SCAN": 0.71, "HSE06": 0.69, "DD-PBE0": 0.69, "HISS": 0.66, "HSE06, relaxed": 0.71}, {"member": "cell 1, site 140 (In2Ga2)", "r²SCAN": 1.02, "HSE06": 1.11, "DD-PBE0": 1.12, "HISS": 1.21, "HSE06, relaxed": 1.11}, {"member": "cell 2, site 159 (In4)", "r²SCAN": 1.99, "HSE06": 2.05, "DD-PBE0": 2.08, "HISS": 2.17, "HSE06, relaxed": 2.05}, {"member": "cell 2, site 166 (Ga4)", "r²SCAN": 0.59, "HSE06": 0.52, "DD-PBE0": 0.49, "HISS": 0.32, "HSE06, relaxed": 0.52}, {"member": "cell 3, site 121 (InGa2)", "r²SCAN": 1.31, "HSE06": 1.37, "DD-PBE0": 1.42, "HISS": 1.62, "HSE06, relaxed": 1.36}, {"member": "cell 3, site 164 (InGa2)", "r²SCAN": 1.16, "HSE06": 1.25, "DD-PBE0": 1.29, "HISS": 1.47, "HSE06, relaxed": 1.24}, {"member": "cell 3, site 99 (Ga3)", "r²SCAN": 1.14, "HSE06": 1.16, "DD-PBE0": 1.18, "HISS": 1.36, "HSE06, relaxed": 1.17}, {"member": "cell 4, site 93 (InGa3)", "note": "Its defect led to a lower form of the cell.", "r²SCAN": 1.2, "HSE06": 1.27, "DD-PBE0": 1.3, "HISS": 1.42, "HSE06, relaxed": 1.28}, {"member": "cell 5, site 73 (In2Ga)", "note": "Its own metals are InGa2.", "r²SCAN": 0.71, "HSE06": 0.7, "DD-PBE0": 0.71, "HISS": 0.78, "HSE06, relaxed": 0.71}, {"member": "cell 5, site 80 (In3Ga)", "r²SCAN": 0.7, "HSE06": 0.77, "DD-PBE0": 0.77, "HISS": 0.81, "HSE06, relaxed": 0.77}, {"member": "cell 6, site 135 (Ga3)", "r²SCAN": 2.46, "HSE06": 2.53, "DD-PBE0": 2.59, "HISS": 2.82, "HSE06, relaxed": 2.52}, {"member": "cell 7, site 89 (Ga3)", "r²SCAN": 2.15, "HSE06": 2.15, "DD-PBE0": 2.19, "HISS": 2.37, "HSE06, relaxed": 2.14}, {"member": "cell 8, site 115 (In2Ga)", "r²SCAN": 2.84, "HSE06": 2.89, "DD-PBE0": 2.92, "HISS": 3.09, "HSE06, relaxed": 2.9}], "agreement": {"margin": 0.05, "all methods": {"on_each_member's_sign": {"agree": 13, "disagree": 0}, "on_each_pair's_order": {"agree": 72, "disagree": 0, "too_close_to_tell": 6}}, "HSE06 against r²SCAN": {"on_each_member's_sign": {"agree": 13, "disagree": 0}, "on_each_pair's_order": {"agree": 72, "disagree": 0, "too_close_to_tell": 6}, "mean_difference": 0.0369, "mean_absolute_difference_as_percent_of_the_mean_size": 3.8, "mean_absolute_difference_in_changes_between_members_as_percent_of_their_mean_size": 6.6}, "DD-PBE0 against r²SCAN": {"on_each_member's_sign": {"agree": 13, "disagree": 0}, "on_each_pair's_order": {"agree": 73, "disagree": 0, "too_close_to_tell": 5}, "mean_difference": 0.0592, "mean_absolute_difference_as_percent_of_the_mean_size": 5.6, "mean_absolute_difference_in_changes_between_members_as_percent_of_their_mean_size": 8.9}, "HISS against r²SCAN": {"on_each_member's_sign": {"agree": 13, "disagree": 0}, "on_each_pair's_order": {"agree": 73, "disagree": 0, "too_close_to_tell": 5}, "mean_difference": 0.163, "mean_absolute_difference_as_percent_of_the_mean_size": 15.4, "mean_absolute_difference_in_changes_between_members_as_percent_of_their_mean_size": 21.7}, "HSE06, relaxed against r²SCAN": {"on_each_member's_sign": {"agree": 13, "disagree": 0}, "on_each_pair's_order": {"agree": 73, "disagree": 0, "too_close_to_tell": 5}, "mean_difference": 0.0385, "mean_absolute_difference_as_percent_of_the_mean_size": 3.7, "mean_absolute_difference_in_changes_between_members_as_percent_of_their_mean_size": 6.2}}}, {"quantity": "the barrier of the lowest hop found at charge +1 (from H on metal to a hydroxyl), in eV", "methods_and_checks": ["Plane-wave PAW DFT, in periodic amorphous cells of about 72 metal atoms that a learned potential quenched and r²SCAN relaxed. r²SCAN found the structures, and the hybrids are single points there. DD-PBE0 has 1/ε∞ of exact exchange, and HISS is a double range-separated hybrid. \"HSE06, relaxed\" is no single point, but has each structure converged again in HSE06. At each charge DFT relaxed starting structures about the site, and for a full shell that stayed there a learned potential proposed more. The lowest form at the site was taken, which needn't be the lowest in the cell. Where hops were searched, it then settled, step by step, into any lower minimum that it reaches with its electrons kept, either over less than 0.2 eV or, if that minimum is no hop away, by a way no higher than its lowest hop. Values are for the settled form unless they say otherwise. Only forms with the H on metal were searched, and a hydroxyl beside trapped electrons may lie lower. Further electrons count as the defect's if a metal within 4.2 Å of the H has a good share of them, so their trap may be a new bond beside it. Some starts at −1 moved metals or an O by 1 to 3 Å to make room for one, and how fast such a form arises is unknown. The learned potential followed up only the first round of those starts, and only where that gave a new or lower form. A hop moves an O or H by over 1.5 Å to another site, or changes what an H is bonded to. It keeps any trapped electrons at every minimum and saddle on its way, and in r²SCAN has a barrier back of at least 0.15 eV. Its barrier is r²SCAN's highest saddle over the start, with no zero-point energy or correction for images. Where it has several, those within 0.1 eV of that one were tested too, and some lower ones, as where its prefactor is large. Its rate adds the waiting time over any of them that lengthens the wait by a quarter or more in some method. An untested one may still be the slowest. A rate is along that one way, and counts no time in any minimum but the start. A hop's end may fall further. A single hop may be undone, so these aren't the activation energies of diffusion. A hop is a site's lowest of its sort in r²SCAN, even where the defect would sooner ionise. A site has no value where none of that sort was converged, and may have none where its search suggests a lower one, so those that have one needn't be typical. Nor has it one in a method in which the hop is shallow, with a filled level at its start or a counted saddle over the conduction edge or within 0.3 eV of it. Against the RPA at the same structures, 36 barriers of defects with H were on average 12% lower in r²SCAN, and 7 to 8% in HSE06 and DD-PBE0, while HISS's scattered by 12%. For 24 of bare vacancies, the root mean square difference was 5% in HSE06 and DD-PBE0, 10% in r²SCAN and 14% in HISS. Converged again in cells eight times as large, in r²SCAN at the lower cutoff, 61 barriers moved by 0.10 eV (root mean square; 12% of their mean), and most where the defect rearranges the film widely. Nine more had saddles whose filled level lay over r²SCAN's conduction edge or within 0.3 eV of it, and at least four of those ionised. Even with their electrons kept at the defect, the nine fell by 25% on average (17% in HSE06 at those structures), and two by over 75%. We found no measured barrier or rate that is known to be this defect's, so these values are unchecked. Models of films' anneals and transistors' drift that were built on like calculations have missed their tests against measurements."], "members": [{"member": "cell 1, site 135 (InGa3)", "r²SCAN": 1.41, "HSE06": 1.45, "DD-PBE0": 1.51, "HISS": 1.7, "HSE06, relaxed": 1.46}, {"member": "cell 1, site 140 (In2Ga2)", "r²SCAN": 0.9, "HSE06": 0.94, "DD-PBE0": 0.97, "HISS": 1.06, "HSE06, relaxed": 0.91}, {"member": "cell 2, site 159 (In4)", "r²SCAN": 1.06, "HSE06": 1.13, "DD-PBE0": 1.19, "HISS": 1.39, "HSE06, relaxed": 1.13}, {"member": "cell 2, site 164 (In2Ga)", "r²SCAN": 1.15, "HSE06": 1.18, "DD-PBE0": 1.22, "HISS": 1.39, "HSE06, relaxed": 1.18}, {"member": "cell 2, site 166 (Ga4)", "r²SCAN": 1.66, "HSE06": 1.8, "DD-PBE0": 1.87, "HISS": 2.09, "HSE06, relaxed": 1.8}, {"member": "cell 3, site 121 (InGa2)", "r²SCAN": 1.22, "HSE06": 1.28, "DD-PBE0": 1.34, "HISS": 1.54, "HSE06, relaxed": 1.28}, {"member": "cell 3, site 164 (InGa2)", "r²SCAN": 1.23, "HSE06": 1.34, "DD-PBE0": 1.4, "HISS": 1.61, "HSE06, relaxed": 1.33}, {"member": "cell 3, site 99 (Ga3)", "r²SCAN": 1.27, "HSE06": 1.31, "DD-PBE0": 1.36, "HISS": 1.56, "HSE06, relaxed": 1.31}, {"member": "cell 4, site 116 (InGa2)", "r²SCAN": 1.1, "HSE06": 1.12, "DD-PBE0": 1.17, "HISS": 1.34, "HSE06, relaxed": 1.13}, {"member": "cell 4, site 93 (InGa3)", "note": "Its defect led to a lower form of the cell.", "r²SCAN": 1.14, "HSE06": 1.18, "DD-PBE0": 1.24, "HISS": 1.39, "HSE06, relaxed": 1.19}, {"member": "cell 5, site 73 (In2Ga)", "note": "Its own metals are InGa2.", "r²SCAN": 0.76, "HSE06": 0.88, "DD-PBE0": 0.95, "HISS": 1.19, "HSE06, relaxed": 0.88}, {"member": "cell 5, site 80 (In3Ga)", "r²SCAN": 0.94, "HSE06": 1.05, "DD-PBE0": 1.11, "HISS": 1.33, "HSE06, relaxed": 1.03}, {"member": "cell 5, site 87 (In2Ga2)", "r²SCAN": 1.43, "HSE06": 1.49, "DD-PBE0": 1.55, "HISS": 1.77}, {"member": "cell 6, site 135 (Ga3)", "r²SCAN": 1.25, "HSE06": 1.31, "DD-PBE0": 1.36, "HISS": 1.53, "HSE06, relaxed": 1.31}, {"member": "cell 6, site 160 (InGa3)", "r²SCAN": 1.5, "HSE06": 1.58, "DD-PBE0": 1.64, "HISS": 1.85, "HSE06, relaxed": 1.58}, {"member": "cell 6, site 92 (Ga2)", "r²SCAN": 1.08, "HSE06": 1.16, "DD-PBE0": 1.22, "HISS": 1.47, "HSE06, relaxed": 1.16}, {"member": "cell 7, site 131 (InGa2)", "r²SCAN": 1.01, "HSE06": 1.03, "DD-PBE0": 1.07, "HISS": 1.2, "HSE06, relaxed": 1.04}, {"member": "cell 7, site 89 (Ga3)", "r²SCAN": 0.93, "HSE06": 0.97, "DD-PBE0": 1.02, "HISS": 1.13}, {"member": "cell 8, site 115 (In2Ga)", "r²SCAN": 1.48, "HSE06": 1.54, "DD-PBE0": 1.6, "HISS": 1.84, "HSE06, relaxed": 1.54}, {"member": "cell 8, site 72 (InGa2)", "r²SCAN": 1.44, "HSE06": 1.44, "DD-PBE0": 1.47, "HISS": 1.61, "HSE06, relaxed": 1.44}, {"member": "cell 8, site 95 (In2Ga)", "r²SCAN": 1.45, "HSE06": 1.54, "DD-PBE0": 1.6, "HISS": 1.79, "HSE06, relaxed": 1.54}], "agreement": {"margin": 0.05, "all methods": {"on_each_member's_sign": {"agree": 21, "disagree": 0}, "on_each_pair's_order": {"agree": 171, "disagree": 5, "too_close_to_tell": 34}}, "HSE06 against r²SCAN": {"on_each_member's_sign": {"agree": 21, "disagree": 0}, "on_each_pair's_order": {"agree": 178, "disagree": 0, "too_close_to_tell": 32}, "mean_difference": 0.0624, "mean_absolute_difference_as_percent_of_the_mean_size": 5.2, "mean_absolute_difference_in_changes_between_members_as_percent_of_their_mean_size": 15.1}, "DD-PBE0 against r²SCAN": {"on_each_member's_sign": {"agree": 21, "disagree": 0}, "on_each_pair's_order": {"agree": 176, "disagree": 0, "too_close_to_tell": 34}, "mean_difference": 0.117, "mean_absolute_difference_as_percent_of_the_mean_size": 9.6, "mean_absolute_difference_in_changes_between_members_as_percent_of_their_mean_size": 19.1}, "HISS against r²SCAN": {"on_each_member's_sign": {"agree": 21, "disagree": 0}, "on_each_pair's_order": {"agree": 172, "disagree": 5, "too_close_to_tell": 33}, "mean_difference": 0.303, "mean_absolute_difference_as_percent_of_the_mean_size": 25.1, "mean_absolute_difference_in_changes_between_members_as_percent_of_their_mean_size": 35.0}, "HSE06, relaxed against r²SCAN": {"on_each_member's_sign": {"agree": 19, "disagree": 0}, "on_each_pair's_order": {"agree": 145, "disagree": 0, "too_close_to_tell": 26}, "mean_difference": 0.0626, "mean_absolute_difference_as_percent_of_the_mean_size": 5.2, "mean_absolute_difference_in_changes_between_members_as_percent_of_their_mean_size": 15.3}}}, {"quantity": "the barrier of the lowest hop found at charge +1 (the O about the H rearrange), in eV", "methods_and_checks": ["Plane-wave PAW DFT, in periodic amorphous cells of about 72 metal atoms that a learned potential quenched and r²SCAN relaxed. r²SCAN found the structures, and the hybrids are single points there. DD-PBE0 has 1/ε∞ of exact exchange, and HISS is a double range-separated hybrid. \"HSE06, relaxed\" is no single point, but has each structure converged again in HSE06. At each charge DFT relaxed starting structures about the site, and for a full shell that stayed there a learned potential proposed more. The lowest form at the site was taken, which needn't be the lowest in the cell. Where hops were searched, it then settled, step by step, into any lower minimum that it reaches with its electrons kept, either over less than 0.2 eV or, if that minimum is no hop away, by a way no higher than its lowest hop. Values are for the settled form unless they say otherwise. Only forms with the H on metal were searched, and a hydroxyl beside trapped electrons may lie lower. Further electrons count as the defect's if a metal within 4.2 Å of the H has a good share of them, so their trap may be a new bond beside it. Some starts at −1 moved metals or an O by 1 to 3 Å to make room for one, and how fast such a form arises is unknown. The learned potential followed up only the first round of those starts, and only where that gave a new or lower form. A hop moves an O or H by over 1.5 Å to another site, or changes what an H is bonded to. It keeps any trapped electrons at every minimum and saddle on its way, and in r²SCAN has a barrier back of at least 0.15 eV. Its barrier is r²SCAN's highest saddle over the start, with no zero-point energy or correction for images. Where it has several, those within 0.1 eV of that one were tested too, and some lower ones, as where its prefactor is large. Its rate adds the waiting time over any of them that lengthens the wait by a quarter or more in some method. An untested one may still be the slowest. A rate is along that one way, and counts no time in any minimum but the start. A hop's end may fall further. A single hop may be undone, so these aren't the activation energies of diffusion. A hop is a site's lowest of its sort in r²SCAN, even where the defect would sooner ionise. A site has no value where none of that sort was converged, and may have none where its search suggests a lower one, so those that have one needn't be typical. Nor has it one in a method in which the hop is shallow, with a filled level at its start or a counted saddle over the conduction edge or within 0.3 eV of it. Against the RPA at the same structures, 36 barriers of defects with H were on average 12% lower in r²SCAN, and 7 to 8% in HSE06 and DD-PBE0, while HISS's scattered by 12%. For 24 of bare vacancies, the root mean square difference was 5% in HSE06 and DD-PBE0, 10% in r²SCAN and 14% in HISS. Converged again in cells eight times as large, in r²SCAN at the lower cutoff, 61 barriers moved by 0.10 eV (root mean square; 12% of their mean), and most where the defect rearranges the film widely. Nine more had saddles whose filled level lay over r²SCAN's conduction edge or within 0.3 eV of it, and at least four of those ionised. Even with their electrons kept at the defect, the nine fell by 25% on average (17% in HSE06 at those structures), and two by over 75%. We found no measured barrier or rate that is known to be this defect's, so these values are unchecked. Models of films' anneals and transistors' drift that were built on like calculations have missed their tests against measurements."], "members": [{"member": "cell 2, site 164 (In2Ga)", "r²SCAN": 1.39, "HSE06": 1.28, "DD-PBE0": 1.24, "HISS": 1.1, "HSE06, relaxed": 1.27}, {"member": "cell 4, site 120 (Ga3)", "note": "Its own metals are InGa3.", "r²SCAN": 0.41, "HSE06": 0.42, "DD-PBE0": 0.43, "HISS": 0.48, "HSE06, relaxed": 0.42}, {"member": "cell 8, site 72 (InGa2)", "r²SCAN": 0.43, "HSE06": 0.35, "DD-PBE0": 0.35, "HISS": 0.29, "HSE06, relaxed": 0.36}], "agreement": {"margin": 0.05, "all methods": {"on_each_member's_sign": {"agree": 3, "disagree": 0}, "on_each_pair's_order": {"agree": 2, "disagree": 0, "too_close_to_tell": 1}}, "HSE06 against r²SCAN": {"on_each_member's_sign": {"agree": 3, "disagree": 0}, "on_each_pair's_order": {"agree": 2, "disagree": 0, "too_close_to_tell": 1}, "mean_difference": -0.06, "mean_absolute_difference_as_percent_of_the_mean_size": 9.0, "mean_absolute_difference_in_changes_between_members_as_percent_of_their_mean_size": 12.2}, "DD-PBE0 against r²SCAN": {"on_each_member's_sign": {"agree": 3, "disagree": 0}, "on_each_pair's_order": {"agree": 2, "disagree": 0, "too_close_to_tell": 1}, "mean_difference": -0.07, "mean_absolute_difference_as_percent_of_the_mean_size": 11.2, "mean_absolute_difference_in_changes_between_members_as_percent_of_their_mean_size": 17.3}, "HISS against r²SCAN": {"on_each_member's_sign": {"agree": 3, "disagree": 0}, "on_each_pair's_order": {"agree": 2, "disagree": 0, "too_close_to_tell": 1}, "mean_difference": -0.12, "mean_absolute_difference_as_percent_of_the_mean_size": 22.4, "mean_absolute_difference_in_changes_between_members_as_percent_of_their_mean_size": 36.7}, "HSE06, relaxed against r²SCAN": {"on_each_member's_sign": {"agree": 3, "disagree": 0}, "on_each_pair's_order": {"agree": 2, "disagree": 0, "too_close_to_tell": 1}, "mean_difference": -0.06, "mean_absolute_difference_as_percent_of_the_mean_size": 9.0, "mean_absolute_difference_in_changes_between_members_as_percent_of_their_mean_size": 13.3}}}]}